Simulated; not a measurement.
{"subject": "A step of wet etching: the Si–Si bond of Si(OH)₃–SiH₃, attacked in water by H₂O₂, as an oxidant, with 3 further water molecules", "context": "The cluster is a free molecule that stands for one site of silicon, with no lattice to hold it. The etchant is met in peroxide baths. Clusters and etchants are crossed systematically, so this needn't be a workable etch, and one step's rate isn't a film's etch rate.", "cluster_smiles": "O[Si:1](O)(O)[SiH3:2]", "etchant_smiles": "[OH:3][OH:4]", "numbered_atoms": "1 is the centre, 2 leaves it, and 3 or an atom like it attacks, and parts from 4. Protons on N, O, S and halogens are free to move, so the names are of the starting forms.", "total_charge": 0, "method": {"search": "A learned potential (OrbMol-v2), with a correction for the solvent that we fitted to DFT, searched at random for the complexes, intermediates and saddles, with protons passing directly or by way of the other molecules. It kept only paths on which the named etchant breaks the named bond, though a water may bind the centre too, and which leave the cluster's other bonds whole. So an attack by another of the molecules, on another bond or on a capping group may be faster. Most of that search ran on a quicker network that we taught to copy the potential, which then refined the lowest. All structures are closed shells, so no path by way of radicals, or of the solid's own electrons and holes, was searched.", "structures_and_vibrations": "B3LYP-D4 in PySCF, in a C-PCM continuum of water with SMD's radii (but at least 2 Å for metals), then converged the lowest candidates, followed each saddle downhill to both its ends by relaxations in short steps, and gave the vibrations, by differences of its forces. Its basis is def2-SVP on H to F, and def2-TZVP on heavier atoms without the main groups' f functions, with diffuse functions on N, chalcogens and halogens. Every structure, vibration and energy here is from DFT or beyond. ", "energies": "Final energies are single points by PySCF, in the def2-TZVPD basis with density fitting, in SMD's continuum of water at 25 °C, with SMD18's radii for Br and I and at least 2 Å for each metal. Elements past Kr have def2's scalar-relativistic core potentials, and there is no other relativity, no spin–orbit coupling and no counterpoise correction. The second continuum is C-PCM, with 1.2 times the van der Waals radii (1.32 Å for H, and at least 2.4 Å for metals) and no surface tensions. The values in a vacuum are on the same structures. There most ions with two or more negative charges don't bind their last electrons, which only the basis holds in. CCSD(T) is a composite estimate of its basis limit in a vacuum, with ωB97M-V's solvation energy added: Hartree–Fock in quadruple zeta, MP2's correlation extrapolated from triple and quadruple zeta (both by PySCF), and Psi4's DLPNO-CCSD(T) less its local MP2 in triple zeta, with its normal cut-offs, but for a tight one on pairs and looser ones on triples. The bases are jun-cc-pV(n+d)Z for H, B to F and Al to Cl, cc-pwCVnZ for the d block, and aug-cc-pwCVnZ less its highest diffuse shell for the heavier p block, with core potentials from Cu on. The d block's outer cores and the heavier p block's d shells are correlated, and other cores are frozen. On 14 small reactions of ours, the local approximation was 0.014 eV (0.6% of their mean size) from canonical CCSD(T) on average, and at most 0.04 eV (3%), and bound every complex a little too weakly.", "charges_and_bond_orders": "Charges, Wiberg's bond orders (both in intrinsic atomic orbitals) and frontier levels are ωB97M-V's in SMD. Atoms are numbered by their lines in that point's own structure, and angles are in degrees.", "free_energies": "A free energy adds to each method's energy the zero-point and thermal terms of a rigid rotor and harmonic oscillator, with Grimme's free-rotor entropy for soft modes, at 1 mol/L. Each state is the lowest arrangement that was found for it, with no symmetry number or entropy of conformers, so values are for one bond. Changes of conformer and of hydrogen bonds, the moves of protons away from an intermediate's centre or within the reactants' and products' complexes, and a metal's uptake of water are all taken to be fast.", "barriers_and_rates": "The barrier is the largest rise in free energy along the path, from the separate reactants, their complex, or any intermediate that is reached before that rise's top. B3LYP-D4, with estimated thermal terms, judges which minima off the path are so reached. But where such a minimum seemed deep enough to raise the barrier, and its way in lay within about 30 kJ/mol of that top, ωB97M-V at 25 °C settles it for all methods. Every method's barrier is along the path that is lowest by ωB97M-V, which needn't be its own lowest. Rates are Eyring's, with no tunnelling or recrossing. The continuum is that of pure water at 25 °C at every temperature, which is a rough stand-in for a hot or concentrated bath, and its own entropy is counted in the energy. Bringing molecules together costs a gas's entropy here, so a barrier from the separate reactants probably grows too fast with temperature, by roughly 15 kJ/mol in 100 K, and these rates give no reliable activation energy."}, "known_errors": "These calculations missed their check against measurements, in every method. On 31 measured rates of molecules in water, ωB97M-V's barriers are 13 kJ/mol (17%) off on average, which is over a hundredfold in rate. It orders 49 of 53 clearly different pairs of molecules' rates rightly, but its differences are about as far off as the measured ones are large. Against 19 etch rates of Si, Ge and their compounds, each taken as one site's barrier, it's 27 kJ/mol (30%) off, and orders only 16 of 21 clear pairs rightly, so it doesn't predict selectivities. Its 22 activation energies are 30 kJ/mol (51%) too low on average. No molecule tested an oxidation, fluoride's attack on Si, or any bond of Si or Ge but Si–O, and nothing tested HfO₂, ZrO₂, a low-k film or any III–V compound but AlN. For Si–Si and Si–H bonds, ωB97M-V's barriers are 4 kJ/mol (5%) off on average against five etch rates of silicon, in baths with no oxidant. In our oxidations by peroxides, ωB97M-V is on average 14 kJ/mol (about 12% of the barrier) above CCSD(T) at 100 highest saddles whose O–O is over 1.7 Å, by up to 49, but on average level with it at 292 shorter ones. So a barrier with a long O–O is probably too high, and its choice between two mechanisms with unlike O–O lengths is unreliable. The products' complex is the lowest oxidised form that was found, which may lie further steps beyond the last saddle. In our own tests, three new searches in place of the one, with an earlier and less thorough way of following them up, moved 102 barriers by 4 kJ/mol (6%) on average, 13 of them by over 10, and by at most 26. Converging and vibrating the structures again in a triple-zeta basis on every atom moved 21 smaller cases' barriers by 1.2 kJ/mol (1.4%) on average, and by at most 4. The forces leave out the grid's response. Adding it, on a finer grid, moved 34 structures' free energies by 0.3 kJ/mol on average (0.4% of a typical barrier), and by at most 3.", "separate_reactants": {"about": "The zero of every level is the cluster alone at 1 mol/L, and the etchant together with its waters at 1 mol/L, each in the continuum.", "cluster": {"centre": "Si2", "centre's_charge": 1.56, "centre's_neighbours": [{"atoms": "Si2–Si5", "group": "SiH₃, which leaves", "length_ang": 2.341, "bond_order": 0.9, "charge": 0.3}, {"atoms": "Si2–O1", "group": "OH", "length_ang": 1.649, "bond_order": 0.74, "charge": -0.91, "hydrogen_bonds_accepted": 0, "angle_from_the_leaving_atom": 114}, {"atoms": "Si2–O3", "group": "OH", "length_ang": 1.648, "bond_order": 0.76, "charge": -0.91, "hydrogen_bonds_accepted": 0, "angle_from_the_leaving_atom": 105}, {"atoms": "Si2–O4", "group": "OH", "length_ang": 1.649, "bond_order": 0.74, "charge": -0.91, "hydrogen_bonds_accepted": 0, "angle_from_the_leaving_atom": 114}], "highest_filled_eV": -10.131, "lowest_empty_eV": 0.69}, "etchant_with_its_waters": {"molecules": "H₂O₂ + 3 H₂O", "highest_filled_eV": -10.452}}, "mechanism": "oxidation in several steps", "lowest_path_found": [{"point": "the reactants' complex", "molecules": "Si₂H₆O₃ + H₂O₂ + 3 H₂O", "free_energy_at_25_C_kJ_per_mol": {"ωB97M-V": 20.8, "PBE0-D3(BJ)": 14.7, "r²SCAN-D4": 14.0, "LC-ωPBE-D3(BJ)": 22.7, "CCSD(T)": 23.7, "ωB97M-V in C-PCM": 17.0}, "energy_without_thermal_terms_by_ωB97M-V_kJ_per_mol": -43.1, "centre": "Si2", "centre's_charge": 1.52, "centre's_neighbours": [{"atoms": "Si2–Si5", "group": "SiH₃, which leaves", "length_ang": 2.339, "bond_order": 0.92, "charge": 0.33}, {"atoms": "Si2–O1", "group": "OH", "length_ang": 1.673, "bond_order": 0.68, "charge": -0.89, "hydrogen_bonds_accepted": 1, "angle_from_the_leaving_atom": 112}, {"atoms": "Si2–O3", "group": "OH", "length_ang": 1.638, "bond_order": 0.79, "charge": -0.93, "hydrogen_bonds_accepted": 0, "angle_from_the_leaving_atom": 108}, {"atoms": "Si2–O4", "group": "OH", "length_ang": 1.637, "bond_order": 0.79, "charge": -0.93, "hydrogen_bonds_accepted": 0, "angle_from_the_leaving_atom": 109}]}, {"point": "saddle 1", "what": "Between the two ends of its descents, Si2–O6 forms and H17 moves from O6 to O10.", "unstable_mode_per_cm": "324i", "that_mode_mostly_changes": ["O6–H17", "O10–H17"], "free_energy_at_25_C_kJ_per_mol": {"ωB97M-V": 71.9, "PBE0-D3(BJ)": 68.9, "r²SCAN-D4": 57.4, "LC-ωPBE-D3(BJ)": 73.6, "CCSD(T)": 81.3, "ωB97M-V in C-PCM": 71.9}, "energy_without_thermal_terms_by_ωB97M-V_kJ_per_mol": 9.9, "note": "By ωB97M-V, with the thermal terms, it lies under a neighbouring minimum, and so is no barrier from that side.", "centre": "Si2", "centre's_charge": 1.51, "centre's_neighbours": [{"atoms": "Si2–Si5", "group": "SiH₃, which leaves", "length_ang": 2.352, "bond_order": 0.88, "charge": 0.27}, {"atoms": "Si2–O1", "group": "OH", "length_ang": 1.689, "bond_order": 0.68, "charge": -0.88, "hydrogen_bonds_accepted": 1, "angle_from_the_leaving_atom": 120}, {"atoms": "Si2–O3", "group": "OH", "length_ang": 1.732, "bond_order": 0.61, "charge": -0.95, "hydrogen_bonds_accepted": 0, "angle_from_the_leaving_atom": 97}, {"atoms": "Si2–O4", "group": "OH", "length_ang": 1.694, "bond_order": 0.67, "charge": -0.87, "hydrogen_bonds_accepted": 1, "angle_from_the_leaving_atom": 119}, {"atoms": "Si2–O6", "group": "O(O)", "length_ang": 1.973, "bond_order": 0.36, "charge": -0.46, "hydrogen_bonds_accepted": 1, "angle_from_the_leaving_atom": 88}], "other_changing_bonds": [{"atoms": "O6–H17", "length_ang": 1.27, "bond_order": 0.36}, {"atoms": "O10–H17", "length_ang": 1.155, "bond_order": 0.47}]}, {"point": "intermediate 1", "what": "an adduct", "molecules": "Si₂H₇O₅⁻ + H₃O⁺ + 2 H₂O", "free_energy_at_25_C_kJ_per_mol": {"ωB97M-V": 73.1, "PBE0-D3(BJ)": 67.1, "r²SCAN-D4": 52.7, "LC-ωPBE-D3(BJ)": 77.9, "CCSD(T)": 80.9, "ωB97M-V in C-PCM": 73.9}, "energy_without_thermal_terms_by_ωB97M-V_kJ_per_mol": 7.2, "centre": "Si2", "centre's_charge": 1.52, "centre's_neighbours": [{"atoms": "Si2–Si5", "group": "SiH₃, which leaves", "length_ang": 2.376, "bond_order": 0.84, "charge": 0.27}, {"atoms": "Si2–O1", "group": "OH", "length_ang": 1.699, "bond_order": 0.66, "charge": -0.88, "hydrogen_bonds_accepted": 1, "angle_from_the_leaving_atom": 121}, {"atoms": "Si2–O3", "group": "OH", "length_ang": 1.791, "bond_order": 0.51, "charge": -0.85, "hydrogen_bonds_accepted": 1, "angle_from_the_leaving_atom": 91}, {"atoms": "Si2–O4", "group": "OH", "length_ang": 1.693, "bond_order": 0.67, "charge": -0.88, "hydrogen_bonds_accepted": 1, "angle_from_the_leaving_atom": 125}, {"atoms": "Si2–O6", "group": "O(O)", "length_ang": 1.802, "bond_order": 0.54, "charge": -0.58, "hydrogen_bonds_accepted": 0, "angle_from_the_leaving_atom": 82}]}, {"point": "saddle 2", "what": "Between the two ends of its descents, H24 moves from O8 to O3.", "unstable_mode_per_cm": "508i", "that_mode_mostly_changes": ["O3–H24", "O8–H24"], "free_energy_at_25_C_kJ_per_mol": {"ωB97M-V": 65.9, "PBE0-D3(BJ)": 60.1, "r²SCAN-D4": 46.2, "LC-ωPBE-D3(BJ)": 69.4, "CCSD(T)": 74.0, "ωB97M-V in C-PCM": 65.2}, "energy_without_thermal_terms_by_ωB97M-V_kJ_per_mol": 6.9, "note": "By ωB97M-V, with the thermal terms, it lies under a neighbouring minimum, and so is no barrier from that side.", "centre": "Si2", "centre's_charge": 1.51, "centre's_neighbours": [{"atoms": "Si2–Si5", "group": "SiH₃, which leaves", "length_ang": 2.37, "bond_order": 0.85, "charge": 0.28}, {"atoms": "Si2–O1", "group": "OH", "length_ang": 1.694, "bond_order": 0.67, "charge": -0.88, "hydrogen_bonds_accepted": 1, "angle_from_the_leaving_atom": 122}, {"atoms": "Si2–O3", "group": "OH", "length_ang": 1.831, "bond_order": 0.46, "charge": -0.8, "hydrogen_bonds_accepted": 1, "angle_from_the_leaving_atom": 90}, {"atoms": "Si2–O4", "group": "OH", "length_ang": 1.687, "bond_order": 0.68, "charge": -0.88, "hydrogen_bonds_accepted": 1, "angle_from_the_leaving_atom": 124}, {"atoms": "Si2–O6", "group": "O(O)", "length_ang": 1.791, "bond_order": 0.55, "charge": -0.58, "hydrogen_bonds_accepted": 0, "angle_from_the_leaving_atom": 83}], "other_changing_bonds": [{"atoms": "O3–H24", "length_ang": 1.247, "bond_order": 0.39}, {"atoms": "O8–H24", "length_ang": 1.177, "bond_order": 0.45}]}, {"point": "intermediate 2", "what": "an adduct", "molecules": "Si₂H₈O₅ + 3 H₂O", "free_energy_at_25_C_kJ_per_mol": {"ωB97M-V": 55.9, "PBE0-D3(BJ)": 59.9, "r²SCAN-D4": 49.5, "LC-ωPBE-D3(BJ)": 63.3, "CCSD(T)": 61.4, "ωB97M-V in C-PCM": 54.4}, "energy_without_thermal_terms_by_ωB97M-V_kJ_per_mol": -6.3, "centre": "Si2", "centre's_charge": 1.49, "centre's_neighbours": [{"atoms": "Si2–Si5", "group": "SiH₃, which leaves", "length_ang": 2.351, "bond_order": 0.88, "charge": 0.31}, {"atoms": "Si2–O1", "group": "OH", "length_ang": 1.672, "bond_order": 0.7, "charge": -0.89, "hydrogen_bonds_accepted": 1, "angle_from_the_leaving_atom": 121}, {"atoms": "Si2–O3", "group": "OH₂", "length_ang": 2.065, "bond_order": 0.29, "charge": -0.72, "hydrogen_bonds_accepted": 0, "angle_from_the_leaving_atom": 84}, {"atoms": "Si2–O4", "group": "OH", "length_ang": 1.666, "bond_order": 0.72, "charge": -0.91, "hydrogen_bonds_accepted": 0, "angle_from_the_leaving_atom": 122}, {"atoms": "Si2–O6", "group": "O(O)", "length_ang": 1.751, "bond_order": 0.6, "charge": -0.58, "hydrogen_bonds_accepted": 0, "angle_from_the_leaving_atom": 90}]}, {"point": "saddle 3", "what": "Between the two ends of its descents, Si5–O6 forms, Si2–Si5 breaks, O6–O7 breaks, H13 moves from O4 to O10 and H17 moves from O10 to O7.", "unstable_mode_per_cm": "457i", "that_mode_mostly_changes": ["O6–O7", "Si5–O6"], "free_energy_at_25_C_kJ_per_mol": {"ωB97M-V": 104.3, "PBE0-D3(BJ)": 88.9, "r²SCAN-D4": 52.4, "LC-ωPBE-D3(BJ)": 125.7, "CCSD(T)": 100.8, "ωB97M-V in C-PCM": 99.8}, "energy_without_thermal_terms_by_ωB97M-V_kJ_per_mol": 43.8, "centre": "Si2", "centre's_charge": 1.61, "centre's_neighbours": [{"atoms": "Si2–Si5", "group": "SiH₃(O), which leaves", "length_ang": 2.458, "bond_order": 0.66, "charge": 0.33}, {"atoms": "Si2–O1", "group": "OH", "length_ang": 1.681, "bond_order": 0.69, "charge": -0.88, "hydrogen_bonds_accepted": 1, "angle_from_the_leaving_atom": 137}, {"atoms": "Si2–O3", "group": "OH", "length_ang": 1.691, "bond_order": 0.65, "charge": -0.93, "hydrogen_bonds_accepted": 0, "angle_from_the_leaving_atom": 95}, {"atoms": "Si2–O4", "group": "OH₂", "length_ang": 1.758, "bond_order": 0.52, "charge": -0.73, "hydrogen_bonds_accepted": 0, "angle_from_the_leaving_atom": 113}, {"atoms": "Si2–O6", "group": "O(O)(Si)", "length_ang": 1.717, "bond_order": 0.64, "charge": -0.59, "hydrogen_bonds_accepted": 0, "angle_from_the_leaving_atom": 68}], "other_changing_bonds": [{"atoms": "O4–H13", "length_ang": 1.03, "bond_order": 0.64}, {"atoms": "Si5–O6", "length_ang": 2.424, "bond_order": 0.2}, {"atoms": "O6–O7", "length_ang": 1.653, "bond_order": 0.76}, {"atoms": "O10–H13", "length_ang": 1.531, "bond_order": 0.19}]}, {"point": "the products' complex", "molecules": "Si₂H₆O₄ + 4 H₂O", "free_energy_at_25_C_kJ_per_mol": {"ωB97M-V": -535.2, "PBE0-D3(BJ)": -515.3, "r²SCAN-D4": -531.0, "LC-ωPBE-D3(BJ)": -523.5, "CCSD(T)": -540.4, "ωB97M-V in C-PCM": -541.3}, "energy_without_thermal_terms_by_ωB97M-V_kJ_per_mol": -596.2, "centre": "Si2", "centre's_charge": 1.95, "centre's_neighbours": [{"atoms": "Si2–Si5", "group": "SiH₃(O), which leaves", "length_ang": 3.154, "bond_order": 0, "charge": 1.04}, {"atoms": "Si2–O1", "group": "OH", "length_ang": 1.637, "bond_order": 0.75, "charge": -0.91, "hydrogen_bonds_accepted": 0}, {"atoms": "Si2–O3", "group": "OH", "length_ang": 1.638, "bond_order": 0.74, "charge": -0.91, "hydrogen_bonds_accepted": 1}, {"atoms": "Si2–O4", "group": "OH", "length_ang": 1.625, "bond_order": 0.78, "charge": -0.94, "hydrogen_bonds_accepted": 0}, {"atoms": "Si2–O6", "group": "O(Si)", "length_ang": 1.626, "bond_order": 0.71, "charge": -1.02, "hydrogen_bonds_accepted": 0}]}], "barrier": {"at_25_C_kJ_per_mol": {"ωB97M-V": 104.3, "PBE0-D3(BJ)": 88.9, "r²SCAN-D4": 57.4, "LC-ωPBE-D3(BJ)": 125.7, "CCSD(T)": 100.8, "ωB97M-V in C-PCM": 99.8}, "range_over_the_methods_kJ_per_mol": 68.3, "that_range_as_percent_of_ωB97M-V's_barrier": 65, "by_ωB97M-V_it_runs": "from the separate reactants to saddle 3", "its_parts_by_ωB97M-V_kJ_per_mol": {"energy_in_a_vacuum": -32.8, "the_continuum": 76.6, "zero_point_energy": 4.6, "thermal_enthalpy": -3.8, "minus_T_times_entropy": 59.8}, "the_same_rise_by_the_structures'_B3LYP-D4_kJ_per_mol": 88.2}, "rates": [{"celsius": 25, "barrier_by_ωB97M-V_kJ_per_mol": 104.3, "log10_of_the_rate_per_second_with_1_mol_per_L_of_etchant": {"ωB97M-V": -5.5, "PBE0-D3(BJ)": -2.8, "r²SCAN-D4": 2.7, "LC-ωPBE-D3(BJ)": -9.2, "CCSD(T)": -4.9, "ωB97M-V in C-PCM": -4.7}, "log10_of_the_dilute_rate_constant_from_the_separate_reactants_by_ωB97M-V_L_per_mol_s": -5.5}, {"celsius": 80, "barrier_by_ωB97M-V_kJ_per_mol": 115.8, "log10_of_the_rate_per_second_with_1_mol_per_L_of_etchant": {"ωB97M-V": -4.3, "PBE0-D3(BJ)": -2.0, "r²SCAN-D4": 2.6, "LC-ωPBE-D3(BJ)": -7.4, "CCSD(T)": -3.7, "ωB97M-V in C-PCM": -3.6}}], "net_reaction": {"about": "That bond's reaction with the neutral reagent, between separate molecules in the continuum with no explicit water, each at 1 mol/L but for water, which is pure. The path's own products may differ from these, as by taking up water. Against eight measured equilibria, ωB97M-V's net reactions are 28 kJ/mol (109%) too favourable for the four in which HF replaces a borate's OH, and 6 (47%) off on average for the rest.", "smiles": "OO + O[Si](O)(O)[SiH3] >> O + O[Si](O)(O)O[SiH3]", "free_energy_at_25_C_kJ_per_mol": {"ωB97M-V": -546.9, "PBE0-D3(BJ)": -521.1, "r²SCAN-D4": -536.5, "LC-ωPBE-D3(BJ)": -535.5, "CCSD(T)": -557.8, "ωB97M-V in C-PCM": -549.1}, "energy_without_thermal_terms_by_ωB97M-V_kJ_per_mol": -563.2}, "other_saddles_or_held_points": {"about": "These are the structures' own B3LYP-D4 energies, with no thermal terms, above the reactants' complex. None is on the paths above.", "list": [{"between": ["the products' complex", "intermediate 1"], "is_a_saddle": true, "energy_kJ_per_mol": 78.1, "changing_bonds_ang": ["Si–Si 2.47", "O–H 1.50", "Si–O 2.44", "O–O 1.65", "O–H 1.04"]}]}, "starts_in_the_search": 8670, "series": ["Si–SiH₃, with OH or SiH₃ on the centre, in which what changes is the number of SiH₃ groups on the centre", "Si–SiH₃, with H or OH on the centre, in which what changes is the number of OH groups on the centre", "Si–SiH₃, with OH or F on the centre, in which what changes is the number of F groups on the centre", "M(OH)₃–M′H₃, in which what changes is the elements M and M′", "Si(OH)₃ bound to a larger piece of Si or SiGe, in which what changes is the group that leaves", "Si(OH)₃ bound to a substituted Si, in which what changes is the group that leaves", "Si(OH)₃ bound to a dopant, in which what changes is the group that leaves", "Si(OH)₃–SiH₃ with each etchant"], "structures_ang": {"the separate cluster": ["O -1.732 -1.015 0.006", "Si -0.203 -0.495 -0.323", "O 0.936 -1.598 0.124", "O -0.298 -0.325 -1.960", "Si 0.374 1.481 0.791", "H -1.951 -1.254 0.920", "H 0.886 -2.505 -0.220", "H 0.492 -0.037 -2.441", "H 0.319 1.281 2.263", "H -0.574 2.564 0.421", "H 1.750 1.904 0.418"], "the reactants' complex": ["O -0.866 -0.439 -1.447", "Si 0.506 0.506 -1.597", "O 1.780 -0.265 -0.916", "O 0.128 1.919 -0.860", "Si 1.030 0.942 -3.835", "O 1.666 -0.060 2.610", "O 1.661 -1.122 1.637", "O -0.399 1.488 1.758", "O -2.132 -0.454 1.004", "O -0.597 -2.412 2.155", "H -0.818 -1.353 -1.768", "H 1.724 -0.568 0.029", "H -0.066 1.891 0.113", "H -0.075 1.693 -4.485", "H 2.276 1.747 -3.937", "H 1.230 -0.334 -4.571", "H 0.935 0.542 2.299", "H 0.835 -1.649 1.864", "H -1.158 0.865 1.635", "H -0.706 2.184 2.360", "H -1.816 -0.463 0.070", "H -3.099 -0.409 0.967", "H -0.781 -2.486 3.104", "H -1.258 -1.762 1.811"], "saddle 1": ["O 0.211 -1.342 -0.969", "Si 1.064 0.053 -0.551", "O 1.790 0.342 -2.097", "O 0.232 1.529 -0.593", "Si 3.070 -0.106 0.666", "O 0.101 -0.198 1.152", "O 0.405 0.889 2.046", "O -2.306 -2.350 -0.487", "O -2.499 1.799 -0.357", "O -2.320 -0.321 1.179", "H 0.385 -1.619 -1.882", "H 2.489 -0.272 -2.362", "H 0.537 2.120 -1.299", "H 4.106 -0.800 -0.155", "H 2.974 -0.841 1.957", "H 3.621 1.248 0.963", "H -1.166 -0.277 1.186", "H 0.208 1.673 1.491", "H -2.257 -3.223 -0.068", "H -1.370 -2.094 -0.674", "H -1.517 1.789 -0.472", "H -2.696 2.632 0.099", "H -2.500 -1.121 0.596", "H -2.561 0.490 0.631"], "intermediate 1": ["O -0.992 1.109 0.786", "Si -0.785 0.143 -0.597", "O 0.853 0.806 -0.890", "O -0.060 -1.353 -0.277", "Si -1.527 0.879 -2.730", "O -2.448 -0.547 -0.528", "O -2.684 -1.433 0.633", "O 2.576 0.546 0.888", "O 2.319 -2.020 0.819", "O 0.923 1.359 2.694", "H -1.881 1.054 1.166", "H 0.857 1.723 -1.201", "H -0.716 -2.003 0.026", "H -2.988 1.130 -2.870", "H -1.166 -0.140 -3.760", "H -0.836 2.139 -3.136", "H 0.750 0.723 3.406", "H -3.246 -2.118 0.232", "H 2.635 -0.469 0.940", "H 2.043 0.847 1.705", "H 1.450 -1.872 0.360", "H 2.885 -2.470 0.173", "H 0.157 1.272 2.067", "H 1.880 0.694 0.092"], "saddle 2": ["O -1.016 1.128 0.791", "Si -0.819 0.141 -0.571", "O 0.858 0.823 -0.845", "O -0.072 -1.336 -0.242", "Si -1.479 0.853 -2.733", "O -2.473 -0.542 -0.514", "O -2.720 -1.397 0.663", "O 2.566 0.568 0.854", "O 2.357 -2.059 0.753", "O 0.895 1.352 2.737", "H -1.907 1.092 1.171", "H 0.871 1.745 -1.145", "H -0.714 -2.000 0.057", "H -2.935 1.107 -2.903", "H -1.097 -0.187 -3.731", "H -0.768 2.103 -3.131", "H 0.714 0.700 3.432", "H -3.253 -2.108 0.268", "H 2.659 -0.431 0.901", "H 2.064 0.840 1.682", "H 1.478 -1.887 0.329", "H 2.895 -2.486 0.069", "H 0.141 1.272 2.100", "H 1.756 0.709 0.011"], "intermediate 2": ["O -0.428 0.480 0.581", "Si -0.199 -0.234 -0.914", "O 1.550 0.860 -1.005", "O 0.873 -1.508 -0.892", "Si -0.731 0.916 -2.895", "O -1.697 -1.131 -1.044", "O -1.848 -2.179 -0.033", "O 3.379 -0.004 0.675", "O 1.411 -0.103 2.547", "O -2.829 -0.311 1.738", "H -1.302 0.303 0.998", "H 1.440 1.803 -0.799", "H 0.441 -2.374 -0.834", "H -2.160 0.796 -3.289", "H 0.095 0.385 -4.014", "H -0.418 2.365 -2.759", "H -3.665 0.134 1.522", "H -2.314 -1.686 0.685", "H 2.781 -0.040 1.466", "H 4.044 0.670 0.884", "H 1.414 0.620 3.192", "H 0.719 0.145 1.886", "H -2.847 -0.441 2.699", "H 2.291 0.534 -0.397"], "saddle 3": ["O 1.412 -0.430 -0.974", "Si 0.048 0.518 -0.715", "O 0.993 1.878 -0.370", "O -0.491 0.235 0.935", "Si -1.598 1.728 -2.082", "O -1.070 -0.553 -1.456", "O -0.836 -2.171 -1.207", "O 3.193 -0.486 1.129", "O 1.268 0.519 2.735", "O -1.882 -1.887 1.238", "H 1.176 -1.334 -1.242", "H 0.513 2.704 -0.218", "H -1.090 -0.582 1.125", "H -3.036 1.387 -1.928", "H -1.252 1.630 -3.526", "H -1.476 3.176 -1.719", "H -1.666 -2.204 0.322", "H -1.301 -2.494 -1.997", "H 2.062 0.154 2.257", "H 2.634 -0.471 0.314", "H 0.192 0.369 1.711", "H 1.115 -0.077 3.485", "H -2.838 -1.724 1.242", "H 3.929 0.116 0.943"], "the products' complex": ["O -2.196 -2.448 -0.985", "Si -1.145 -1.338 -0.399", "O -0.190 -0.690 -1.562", "O -2.089 -0.215 0.299", "Si 0.693 -2.041 2.066", "O -0.138 -2.071 0.646", "O 2.369 0.009 -0.790", "O 1.524 1.748 1.141", "O -0.985 2.235 0.295", "O -0.836 1.750 -2.415", "H -1.851 -3.304 -1.281", "H -0.474 0.172 -1.982", "H 1.893 1.126 0.462", "H 2.141 -1.914 1.781", "H 0.440 -3.310 2.786", "H 0.244 -0.896 2.894", "H -1.703 1.834 -2.841", "H 2.824 -0.766 -0.426", "H 2.112 2.518 1.126", "H -0.056 2.133 0.643", "H -1.737 0.712 0.370", "H -1.378 2.980 0.774", "H -0.959 2.102 -1.501", "H 1.497 -0.327 -1.102"]}, "run_times": ["search by a learned potential (OrbMol-v2) plus a model of solvation (24 atoms): 1,109 s on 32 vCPUs (AMD EPYC).", "convergence of saddles, with the descents to their ends, by B3LYP-D4 in C-PCM water, in PySCF, 6 runs (24 atoms): 433 to 877 s each on 8 vCPUs (AMD EPYC, Intel Xeon).", "relaxation of the lowest candidates by B3LYP-D4 in C-PCM water, in PySCF, 5 runs (24 atoms): 31 to 375 s each on 8 vCPUs (AMD EPYC, Intel Xeon).", "vibrations by B3LYP-D4 in C-PCM water, in PySCF, 7 runs (24 atoms): 414 to 718 s each on 16 vCPUs (AMD EPYC).", "search by a learned potential (OrbMol-v2) plus a model of solvation, 3 runs (11 to 13 atoms): 36 to 121 s each on 16 vCPUs (AMD EPYC).", "relaxation of the lowest candidates by B3LYP-D4 in C-PCM water, in PySCF, 5 runs (3 to 13 atoms): 17 to 195 s each on 4 vCPUs (AMD EPYC).", "vibrations by B3LYP-D4 in C-PCM water, in PySCF, 5 runs (3 to 13 atoms): 7 to 184 s each on 4 vCPUs (AMD EPYC, Intel Xeon).", "search by a learned potential (OrbMol-v2) plus a model of solvation, 2 runs (3 to 4 atoms): 10 to 60 s each on 4 vCPUs (AMD EPYC).", "def2-TZVPD single points in PySCF, in four functionals in SMD water, and in ωB97M-V also in C-PCM and a vacuum, 12 runs (3 to 24 atoms): 18 to 738 s each on 4 vCPUs (AMD EPYC, Intel Xeon)."]}